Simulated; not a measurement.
{"fragment": "Mo(HF)(NH)F5", "formula": "MoH2NF6", "face": "β-Mo₂N(001)", "about": "Part of a network of reactions for the thermal atomic layer deposition of Mo2N on itself. The slab was cut from the crystal at rev-vdW-DF2's lattice (a = 4.244, c = 7.987 Å), and is 10.3 Å thick, with its lowest 67% of atoms held and Mo and N outermost. In rev-vdW-DF2 it had the lowest surface energy of 12 endings with the film's own formula, of 8 low-index faces that aren't polar, each in its smallest cell. In rev-vdW-DF2's tests of this slab with Cl, CO and an adatom, a finer k-mesh than the energies' moved an energy of adsorption by up to 0.03 eV (1.3%), a wider cell (where the site was the same) by 0.01 eV (0.4%), and more held layers by 0.01 eV (0.6%), where the percentages are of those energies' mean size. In rev-vdW-DF2 3.5% of the bulk crystal's phonon modes are imaginary, down to 125i cm⁻¹, so it may distort, though this slab didn't. By that functional's static energies this ending would take up more N wherever the film is stable, so a lone fragment here binds to a face that would probably be partly covered. Vibrations are taken on a rigid slab, so by the reduced mass the stretch of a bond to one of its N, other than H's, can be a quarter or more too low. The film is taken to be this form of the crystal, though it may grow in another, or be amorphous.", "method": "Plane-wave PAW DFT. rev-vdW-DF2 made the structures and vibrations, from starts that learned potentials proposed, and r²SCAN+rVV10, optB88-vdW and RPBE are single points on those structures. optB88-vdW is close kin to rev-vdW-DF2, so their agreement shows little, and RPBE has no dispersion, so it binds large fragments too weakly. A star marks what is adsorbed. Each fragment is alone in its cell on a clean face, where a film that grows is crowded and rough. Energies are electronic, with no zero-point energy unless they say so. The slab is Mo72N36, with its lowest 72 atoms held, in a cell of 1.08 nm² by 27.5 Å, with a dipole correction. Its k-mesh is 2×2 shifted for structures and 3×3 shifted for energies, which are extrapolated from a Gaussian smearing of 0.2 eV. Each energy had a search for lower electronic states. rev-vdW-DF2's also tested for a magnet, and the other methods have spin only where it found one. Free molecules and solids were relaxed in rev-vdW-DF2 too, in cells and meshes of their own, and each method has one cutoff for them and the slab. Atoms count as bonded within 1.22 times the sum of their covalent radii plus 0.1 Å, and hollows of different stacking aren't told apart. Wavenumbers are with the slab held still, so by the reduced mass the stretch of a bond to one of its atoms is too low, by up to about half where that atom is much the lighter.", "search": "The learned potential PET-MAD relaxed 112 starts, which were made by docking it at random sites. It then tried 96 changes to the lowest. Another learned potential relaxed 144 more starts. DFT relaxed 5 of the proposed structures.", "known_errors": ["Against 9 binding energies of H, O and small molecules on Ru, Rh and Ir, derived from measurements, the mean absolute error was 0.33 eV (29% of the mean size) in rev-vdW-DF2, 0.49 (43%) in r²SCAN+rVV10, 0.33 (29%) in optB88-vdW and 0.29 (25%) in RPBE. In rev-vdW-DF2, all of them were too strong. RPBE's error is mostly that of NH₃ and two alkanes, which it binds too weakly or not at all. In rev-vdW-DF2, 7 differences between them of over 0.2 eV (0.61 on average) were 25% off, and 100% had the right sign. So rev-vdW-DF2 missed our pass mark (0.2 eV and 25%, with differences under 50% off and 85% right in sign). Trends between faces are barely tested. No measured case had a halogen, a precursor or a large ligand, or was on Mo or a compound.", "In all 26 whole reactions that were checked against tabulated enthalpies (of metal halides, carbonyls and RuO₄), all four methods put the way from the gaseous precursor to the film too far uphill, by a mean 1.6 to 1.9 eV a molecule (47% to 57% of the mean size). Their spread doesn't show this error, and how it's shared among the steps is unknown.", "A random 75 early fragments were searched again, about three times as hard and from another seed. In rev-vdW-DF2 that found a state over 0.1 eV lower (3% of a mean formation energy) in 6 of them, by at most 0.8 eV. The larger ones among them had had about 50 to 65 starts on PET-MAD, where later ones have 112."], "first_starts_that_became_something_else_on_PET-MAD": {"Mo(NH)F5* + HF*": 27, "Mo(HF)(NH)F4* + F*": 21, "Mo(NH)F4* + HF* + F*": 16, "Mo(NH2)F5* + F*": 6, "others": 8}, "formation_energy_eV": {"reaction": "Mo(solid) + 6 HF(g) + NH3(g) → Mo(HF)(NH)F5* + 3.5 H2(g)", "rev-vdW-DF2": -5.16, "r²SCAN+rVV10": -6.35, "optB88-vdW": -5.86, "RPBE": -3.28, "range": "3.07 eV, 59% of their mean size (1.19 eV without RPBE)", "signs": "agree"}, "in_rev-vdW-DF2": {"bonded": "F to 1 Mo (×3); N to 1 Mo", "bonds_to_the_slab_Å": {"F5–Mo(s)": [2.05], "F6–Mo(s)": [2.13], "F8–Mo(s)": [2.06], "N9–Mo(s)": [2.04]}, "own_bonds_Å": {"Mo1–F4": 1.94, "Mo1–F5": 2.15, "Mo1–F6": 2.05, "Mo1–F7": 1.88, "Mo1–F8": 2.16, "Mo1–N9": 1.89}, "bader_charge_e": -1.59, "bader_charges_e": {"Mo1": 2.41, "F2": -0.72, "F4": -0.64, "F5": -0.69, "F6": -0.68, "F7": -0.58, "F8": -0.69, "N9": -1.09}, "work_function_eV": {"clean": 4.15, "with_it": 5.12}, "d_band_centre_of_the_bonded_atoms_when_clean_eV": -0.3, "moment_of_the_cell_μB": 1.09, "largest_move_of_a_slab_atom_Å": 0.28, "wavenumbers_cm-1": "34 62 76 92 104 121 131 157 168 227 240 244 271 287 307 330 338 372 412 420 477 494 519 566 616 641 732 916 3289 3515", "structure_Å": "Mo1 0.00 0.00 2.69; F2 -0.83 -1.69 4.51; H3 0.06 -1.48 4.78; F4 1.30 -0.56 4.01; F5 -1.51 1.15 1.67; F6 -1.32 -1.33 1.85; F7 -0.63 1.17 4.01; F8 1.17 -1.51 1.67; N9 1.18 1.20 1.83; H10 1.74 1.76 2.49; Mo(s) -1.62 1.36 -0.37; Mo(s) -1.66 -1.66 -0.23; Mo(s) 1.37 -1.62 -0.37; Mo(s) 1.43 1.43 -0.18"}, "doubts": ["Some of these results are doubtful; see the notes after them."], "notes_on_the_results": {"doubts": ["It has a moment in r²SCAN+rVV10 that differs from rev-vdW-DF2's by over 2 μB, so that energy may include the slab's own magnetism.", "In DFT 3 of its 5 starts didn't stay whole, and the lowest of those became Mo(NH)F4* + HF* + F*, so this minimum may be a high and short-lived one, whose energy is no guide to how strongly the face binds it."]}, "run_times": ["a search for a fragment's poses with the learned potential PET-MAD (118 atoms): 1,710 s on 16 vCPUs (AMD EPYC).", "relaxations with a learned potential, and not DFT (118 atoms): 26 s on one shared H100.", "rev-vdW-DF2 relaxation of a slab, 6 runs (108 to 118 atoms): 56 to 1,490 s each on 16 vCPUs (AMD EPYC, Intel Xeon).", "rev-vdW-DF2 single point on a slab, with a search for lower electronic states, 2 runs (108 atoms): 31 to 1,487 s each on 16 vCPUs (AMD EPYC, Intel Xeon).", "r²SCAN+rVV10 single point on a slab, with a search for lower electronic states (108 atoms): 227 s on 16 vCPUs (AMD EPYC).", "optB88-vdW single point on a slab, with a search for lower electronic states (108 atoms): 95 s on 16 vCPUs (Intel Xeon).", "RPBE single point on a slab, with a search for lower electronic states (108 atoms): 122 s on 16 vCPUs (Intel Xeon).", "rev-vdW-DF2 single point on a slab, with a search for lower electronic states (118 atoms): 313 s on 32 vCPUs (AMD EPYC).", "rev-vdW-DF2 force constants of an adsorbate by finite differences in the DFT code, 2 runs (118 atoms): 1,064 to 1,390 s each on 16 vCPUs (AMD EPYC, Intel Xeon).", "r²SCAN+rVV10 single point on a slab, with a search for lower electronic states (118 atoms): 1,600 s on 32 vCPUs (Intel Xeon).", "optB88-vdW single point on a slab, with a search for lower electronic states (118 atoms): 380 s on 32 vCPUs (Intel Xeon).", "RPBE single point on a slab, with a search for lower electronic states (118 atoms): 307 s on 32 vCPUs (Intel Xeon)."]}